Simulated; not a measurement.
{"formula": "Mg5Ag4", "space_group": "P6_3/mcm", "property": "Bader charges", "method": {"name": "r²SCAN, with Bader's analysis of an all-electron density by linearised augmented plane waves (LAPW), on the structure that was relaxed by PAW", "program": "The DFT code, after a first analysis in the DFT code", "known_error": "LAPW is used since a first analysis by PAW showed a very flat density between the atoms. There a small change of the density can create, remove or multiply the electrons outside the atoms, and the DFT code warns that even a small error or strain can change an atom's charge by over 1 e. We give no figure for LAPW's own error, and these values are for one functional, one volume and one k-mesh, and for its default basis. A larger basis can still change or remove a faint maximum."}, "notes": ["Sites are numbered by element in the order of the structure's list, and are given only where an element's atoms differ by 0.05 e or more.", "A Bader charge is not an oxidation state: in a salt it's usually smaller, and in an alloy it also counts how the atoms share the space.", "Our own script averages the atoms' charges, and gives any maximum of the density on a bond between two like atoms of a non-metal or metalloid to those atoms.", "Electrons between the atoms, as in an electride, count as an atom's unless the density has a maximum there."], "values": {"mean_charges_e": {"Mg": 1.51, "Ag": -1.89}, "charges_of_unlike_sites_e": {"Mg1": 1.48, "Mg2": 1.54, "Ag1": -1.01, "Ag2": -2.18}, "mean_basin_volumes_Å3": {"Mg": 6.7, "Ag": 33.7}}, "structure": {"cell": {"a": 8.219, "c": 5.758}, "sites": [["Mg", "4d", "1/3", "2/3", 0], ["Mg", "6g", 0.2971, 0, 0.25], ["Ag", "2b", 0, 0, 0], ["Ag", "6g", 0.6314, 0, 0.25]], "relaxed_in": "r²SCAN", "starting_structure": "a calculated one from the Alexandria database"}, "ground_state": {"method": "r²SCAN", "program": "dft", "energy_above_hull_meV_per_atom": 37, "magnetic_order": "none"}, "notes_on_the_results": {"notes": ["LAPW finds under 0.02 electrons per formula unit in maxima of the density that belong to no atom, but a small change of the density could enlarge them.", "A run by PAW on the same build, with a cutoff of 700 eV, has 0.01 electrons per formula unit outside the atoms, and the same charges within 0.01 e."]}, "run_times": {"this_property": ["r²SCAN single point with Bader charges (18 atoms, 324 k-points): 65 s on 4 vCPUs (Intel Xeon).", "r²SCAN all-electron LAPW single point with Bader charges (18 atoms, 324 k-points): 5.9 min on 4 vCPUs (Intel Xeon).", "r²SCAN single point with Bader charges (18 atoms, 324 k-points, 700 eV cutoff): 56 s on 4 vCPUs (Intel Xeon).", "Together these used 32 vCPU-minutes."]}}